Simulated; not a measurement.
{"formula": "Rh5Ge3", "space_group": "Pbam", "property": "surface energy and work function", "of": {"face": "(0 1 0)", "terminations": ["RhGe, with Rh at 1.14 Å beneath it as cut", "Rh, with Ge at 0.49 Å beneath it as cut"]}, "method": {"name": "r²SCAN on a slab", "program": "dft", "known_error": "In our r²SCAN tests, work functions were 0.2 eV too low on average and up to 0.7 (37 faces of 16 crystals), and five elements' mean surface energies within 21% of measurement; compounds' are untested."}, "notes": ["The surface stress is rough: in our test on one face of a metal, it went from 0.8 to 1.9 N/m with the mesh and the thickness.", "The cut breaks 32.4 Rh–Ge (2.42 to 3.08 Å) and 23.1 Rh–Rh (2.90 to 3.12 Å) bonds per nm², for the two new faces together.", "The slab's two sides differ, so its energy and stress are their means, and any pair of numbers is in the order of the terminations.", "The slab is bare and stoichiometric. A learned potential (PET-OMat) chose its cut and starting positions, from which r²SCAN relaxed it, with its middle held. A reconstruction may have been missed, and no other thickness was tried."], "structure": {"cell": {"a": 5.482, "b": 10.497, "c": 3.943}, "sites": [["Rh", "2a", 0, 0, 0], ["Rh", "4g", 0.1596, 0.2856, 0], ["Rh", "4h", 0.1637, 0.6085, 0.5], ["Ge", "2c", 0, 0.5, 0], ["Ge", "4h", 0.0917, 0.8444, 0.5]], "relaxed_in": "r²SCAN", "starting_structure": "a calculated one from the Materials Project", "slab": {"atoms": 16, "thickness_A": 10.5, "surface_cell": {"a": 3.94, "b": 5.48, "gamma": 90.0}}}, "values": {"mean_surface_energy_J_per_m2": 1.77, "work_function_eV": [4.71, 4.45], "mean_tensile_surface_stress_averaged_over_directions_N_per_m": 2.2, "outer_atoms_move_out_from_slab_middle_A": [{"Rh": -0.31, "Ge": -0.01}, {"Rh": -0.15}]}, "ground_state": {"method": "r²SCAN", "program": "dft", "energy_above_hull_meV_per_atom": 25, "magnetic_order": "none"}, "notes_on_the_results": {"notes": ["Another cut of this face gives 1.74 J/m²."]}, "run_times": {"this_property": ["The learned potential PET-OMat, first guess at the structure, which DFT may not use (16 atoms): 8 s on 4 vCPUs (AMD EPYC).", "The learned potential PET-OMat, screening and relaxations of candidate slabs, 4 runs (at most 112 atoms): from 38 s (1 face) to 3.6 min (13 faces) on 16 vCPUs, summing to 7.2 min.", "r²SCAN relaxation in a fixed cell, 4 runs (cell with vacuum): from 18 s (16 atoms, 70 k-points, 5 steps) to 2.6 min (48 atoms, 40 k-points, 5 steps) on 16 vCPUs, summing to 5.0 min.", "r²SCAN single point, 5 runs: from 13 s (16 atoms, 980 k-points) to 2.3 min (48 atoms, 70 k-points, cell with vacuum) on 16 vCPUs, summing to 5.2 min.", "r²SCAN single point, 3 runs: from 97 s (16 atoms, 980 k-points) to 4.3 min (32 atoms, 490 k-points) on 4 vCPUs, summing to 8.0 min.", "Together these used 5.2 vCPU-hours.", "These runs were for 4 cuts of its faces together."]}}